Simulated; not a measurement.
{"conductor": "CuAl2 (θ phase)", "boundary": "Σ5 (310)[001] symmetric tilt boundary", "disorientation_deg": 36.9, "guest": "Cl in place of Cu", "series": ["The resistance that guests add to the Σ5 (310)[001] symmetric tilt boundary of CuAl2 (θ phase)", "The resistance that Cl adds to conductors' grain boundaries"], "method": "Landauer transmission at zero bias between two semi-infinite perfect crystals, from plane-wave PAW DFT in our DFT code, in r²SCAN, PBEsol and LAK (the meta-GGA of Lebeda, Aschebrock and Kümmel), all on one structure. The junction's potential comes from a slab of 162 atoms, with about 15 Å or more of each crystal, k-points that span 38 Å or more, a Gaussian smearing of 0.1 eV and no search for lower electronic states. Each crystal's potential comes from a bulk run of its own. The plane waves fade out smoothly around 450 eV in r²SCAN, 390 eV in PBEsol and 570 eV in LAK. The conductance per area, G, is averaged over the electrons' energies at 300 K, with the atoms at rest, and is summed over 892 inequivalent k-points in r²SCAN, which the program refined. With G₁ and G₂ the perfect crystals' ballistic conductances, the specific resistance is 1/G − (1/G₁ + 1/G₂)/2, a formula that takes the arriving electrons' directions to be randomised. 1 fΩ m² is 10⁻¹⁵ Ω m². Those sizes and methods are of the cell with 2.2 guests per nm². The clean boundary has the same cutoffs, in its own repeat.", "structure_found_by": "The clean boundary is flat, ordered and at 0 K. 829 trials on interatomic potentials, ranked by the learned potential PET-MAD, proposed its forms, at the crystal's own composition. r²SCAN relaxed the best in a periodic bicrystal, whose boundaries are about 13 Å apart, and this is the lowest that ended soundly, or the simplest that ties with it. It was then set between two perfect crystals at r²SCAN's lattice, which were held at the offset of that bicrystal's grains, and r²SCAN relaxed the 21 Å between them again, in a slab with about 7 Å or more of each. At 1.1 guests per nm², a learned potential proposed the guest's sites, r²SCAN relaxed 3 of them, and the lowest sound one was taken. Each denser cell starts from that site in a smaller repeat, with no new search, so it needn't be the lowest form at its coverage, and whether it would form wasn't calculated. Every cell was relaxed as a bicrystal with guests at one of its two boundaries, whose grains could part and slide, and then between perfect crystals as the clean one was. The guests are an ordered array, and not a random one. The dilute guest had no moment over 0.1 μB, so no cell has spin.", "tests": "On 15 ordered grain boundaries in 11 conductors, 25 Å of each crystal in the slab changed the resistance by at most 0.5%. Relaxing a region about 10 Å thicker around each of those boundaries changed its resistance by at most 2%. As a second code, SIESTA with TBtrans repeated 200 of our smaller ordered boundaries in PBEsol, on the same structures and by the same formula. Of those, 95 had a guest, and 183 were drawn at random. It gave no result on 2 more. Our DFT code's whole resistance differed from SIESTA's by a median 1.3%, and by at most 20%. In seven null tests, in which the guest was the host's own atom in a shaken supercell, the resistance came within 1.5% of the clean boundary's, and our margin for a real change is twice that. Without the refined run, what the guests add in the main method moved by a median 0.2% of the clean boundary's resistance, and by at most 3%, in 51 cells of 19 cases. A null test at copper's coherent twin was then 3.6% off, so without that run the margin is 7% at a boundary that reflects under a tenth.", "lab_check": "We found no usable measurement of what a known amount of an impurity adds to a boundary's resistance. On elemental metals' clean boundaries this method missed its lab check, as in earlier studies, since real polycrystals resisted up to several times as much.", "doubts": ["Some of these results are doubtful; see the notes after them."], "the_dilute_site": {"about": "In r²SCAN, PBEsol and RPBE, on r²SCAN's structures, scaled to each method's lattice, at a fixed length and at 0 K. A negative energy favours the boundary over the guest's lowest such site in the bulk. In 20 tests, twice the area moved such an energy by about 0.04 eV on average (3 to 6% of the mean size), and by 0.2 eV at most. The lab check above isn't of these energies.", "sort": "in place of Cu", "distance_from_the_boundary's_plane_A": 1.14}, "by_coverage": [{"guests_per_nm2": 1.1, "guests'_spacing_along_their_rows_and_between_those_A": [9.6, 9.5], "doubts": ["Some of these results are doubtful; see the notes after them."], "results": {"r²SCAN": {"specific_resistance_fOhm_m2": 0.748, "conductance_per_fOhm_m2": 0.5471, "perfect_crystal's_ballistic_conductance_per_fOhm_m2": 0.926, "percent_of_channels_reflected": 40.9, "program's_estimate_of_the_k_sum's_error_in_the_conductance_percent": 0.8}, "PBEsol": {"specific_resistance_fOhm_m2": 0.697, "conductance_per_fOhm_m2": 0.5738, "perfect_crystal's_ballistic_conductance_per_fOhm_m2": 0.957, "percent_of_channels_reflected": 40.0, "program's_estimate_of_the_k_sum's_error_in_the_conductance_percent": 0.8}, "LAK": {"specific_resistance_fOhm_m2": 0.776, "conductance_per_fOhm_m2": 0.5331, "perfect_crystal's_ballistic_conductance_per_fOhm_m2": 0.909, "percent_of_channels_reflected": 41.4, "program's_estimate_of_the_k_sum's_error_in_the_conductance_percent": 0.8}}, "clean_boundary's_specific_resistance_fOhm_m2": {"r²SCAN": 0.502, "PBEsol": 0.447, "LAK": 0.524}, "added_resistance_fOhm_m2": {"r²SCAN": 0.246, "PBEsol": 0.25, "LAK": 0.252}, "added_as_percent_of_the_clean": {"r²SCAN": 49, "PBEsol": 56, "LAK": 48}, "agreement": "All 3 methods with a value have it raise the resistance, by 48% to 56%.", "in_r²SCAN": {"guest's_neighbours_within_1.25_times_its_shortest_bonds_A": {"Al": [2.33, 2.51, 2.56, 2.81], "Cu": [2.41]}, "widening_over_the_clean_boundary_A": 0.09, "grains'_slide_from_the_start_A": 0.06, "largest_change_in_a_distance_under_3.5_A_from_the_start_A": 0.03, "guest's_Bader_charge_e": "left out, as the program doubted its basins"}, "notes_on_the_results": {"doubts": ["In r²SCAN and PBEsol and LAK this cell or the clean one lacks the second, refined self-consistent run, so their difference is less sure."]}}, {"guests_per_nm2": 2.2, "guests'_spacing_along_their_rows_and_between_those_A": [4.8, 9.5], "doubts": ["Some of these results are doubtful; see the notes after them."], "results": {"r²SCAN": {"specific_resistance_fOhm_m2": 1.23, "conductance_per_fOhm_m2": 0.4324, "perfect_crystal's_ballistic_conductance_per_fOhm_m2": 0.923, "percent_of_channels_reflected": 53.2, "program's_estimate_of_the_k_sum's_error_in_the_conductance_percent": 0.9}, "PBEsol": {"specific_resistance_fOhm_m2": 1.13, "conductance_per_fOhm_m2": 0.4593, "perfect_crystal's_ballistic_conductance_per_fOhm_m2": 0.955, "percent_of_channels_reflected": 51.9, "program's_estimate_of_the_k_sum's_error_in_the_conductance_percent": 0.9}, "LAK": {"specific_resistance_fOhm_m2": 1.29, "conductance_per_fOhm_m2": 0.4186, "perfect_crystal's_ballistic_conductance_per_fOhm_m2": 0.907, "percent_of_channels_reflected": 53.8, "program's_estimate_of_the_k_sum's_error_in_the_conductance_percent": 0.9}}, "clean_boundary's_specific_resistance_fOhm_m2": {"r²SCAN": 0.502, "PBEsol": 0.447, "LAK": 0.524}, "added_resistance_fOhm_m2": {"r²SCAN": 0.727, "PBEsol": 0.684, "LAK": 0.762}, "added_as_percent_of_the_clean": {"r²SCAN": 145, "PBEsol": 153, "LAK": 146}, "agreement": "All 3 methods with a value have it raise the resistance, by 145% to 153%.", "in_r²SCAN": {"guest's_neighbours_within_1.25_times_its_shortest_bonds_A": {"Al": [2.27, 2.48, 2.84], "Cu": [2.38]}, "widening_over_the_clean_boundary_A": 0.35, "grains'_slide_from_the_start_A": 0.36, "largest_change_in_a_distance_under_3.5_A_from_the_start_A": 0.96, "guest's_Bader_charge_e": -1.02}, "notes_on_the_results": {"doubts": ["From its start at the searched site the grains slid by 0.4 Å, and neighbours' distances changed by up to 1.0 Å. So the boundary has changed its form, and the added resistance includes that.", "In r²SCAN and PBEsol and LAK this cell or the clean one lacks the second, refined self-consistent run, so their difference is less sure."]}}], "the_boundary": {"about": "In r²SCAN, for the clean boundary in the periodic bicrystal. A bond joins unlike atoms within 3.2 Å. An atom is disturbed if its neighbours lie, as a root mean square, over a tenth of the shortest bond from their places in either grain.", "lattice_constants_A": [6.001, 6.001, 4.8], "energy_J_m2": 0.273, "excess_volume_A3_per_A2": 0.07, "repeat's_area_A2": 45.5, "the_boundary's_plane_is": "a mirror", "disturbed_atoms_per_nm2": 22.0, "net_bonds_missing_per_nm2": 0.0, "shortest_distances_A": {"bicrystal": {"Al–Al": 2.64, "Al–Cu": 2.38, "Cu–Cu": 2.35}, "bulk": {"Al–Al": 2.7, "Al–Cu": 2.56, "Cu–Cu": 2.4}}}, "structure_at_2.2_guests_per_nm2": {"guest's_place_among_the_atoms_between_counted_from_0": 29, "repeat_in_the_plane_A": [[4.7997, 0.0, 0.0], [2.3999, 9.4891, 0.0]], "lower_crystal": {"fills_the_heights_below_A": 2.852, "vectors_A": [[4.7997, 0.0, 0.0], [-2.3999, 9.4891, 0.0], [-2.3999, 3.7956, 1.8978]], "atoms_A": [["Cu", 1.175, 2.837, 5.699], ["Cu", 3.574, 2.837, 5.699], ["Al", -0.025, -0.614, 7.856], ["Al", 2.375, 4.39, 7.337], ["Al", -0.025, 2.577, 7.941], ["Al", 2.375, 1.199, 7.252]]}, "atoms_between_A": [["Al", 4.777, 3.094, 3.454], ["Al", 4.777, 6.293, 3.531], ["Cu", 5.976, 8.536, 3.796], ["Cu", 3.574, 8.53, 3.802], ["Al", 2.381, 1.28, 4.058], ["Al", 2.376, 4.472, 4.149], ["Al", 2.354, 6.905, 5.35], ["Al", 4.782, 0.592, 5.442], ["Cu", 1.183, 2.821, 5.679], ["Cu", 3.586, 2.83, 5.71], ["Al", 4.759, 5.08, 5.939], ["Al", 4.767, 8.278, 6.041], ["Al", 2.335, 4.445, 7.232], ["Al", 2.43, 1.18, 7.256], ["Cu", 5.945, 6.656, 7.583], ["Cu", 3.552, 6.635, 7.582], ["Al", 2.395, 8.863, 7.869], ["Al", 4.835, 2.529, 7.932], ["Al", 4.726, 4.958, 9.128], ["Al", 4.785, 8.144, 9.262], ["Cu", 1.266, 0.874, 9.503], ["Cu", 3.655, 0.946, 9.56], ["Al", 2.396, 3.219, 9.561], ["Al", 2.351, 6.358, 9.787], ["Al", 4.934, 2.503, 11.018], ["Al", 2.566, 8.74, 11.153], ["Cu", 5.88, 4.823, 11.28], ["Al", 5.126, 7.153, 11.765], ["Al", 2.52, 0.609, 11.76], ["Cl", 2.912, 3.878, 12.467], ["Al", 5.074, 1.412, 13.472], ["Cu", 3.768, 8.61, 13.485], ["Cu", 6.161, 8.741, 13.511], ["Al", 4.746, 5.165, 13.523], ["Al", 2.426, 6.652, 14.22], ["Al", 2.235, 3.248, 14.535], ["Al", 2.532, 0.763, 15.164], ["Al", 4.856, 7.348, 15.441], ["Cu", 5.945, 5.073, 15.683], ["Cu", 3.552, 5.052, 15.734], ["Al", 2.5, 9.077, 15.833], ["Al", 4.675, 2.809, 15.842], ["Al", 2.377, 6.723, 17.21], ["Al", 2.334, 3.522, 17.381], ["Cu", 1.19, 1.266, 17.397], ["Cu", 3.589, 1.244, 17.464], ["Al", 4.798, 8.543, 17.805], ["Al", 4.774, 5.319, 17.928], ["Al", 4.781, 2.865, 19.057], ["Al", 2.389, 9.237, 19.133], ["Cu", 3.586, 6.999, 19.415], ["Cu", 5.986, 6.986, 19.424], ["Al", 2.378, 1.533, 19.721], ["Al", 2.379, 4.769, 19.734], ["Al", 4.787, 8.636, 20.961], ["Al", 4.785, 5.429, 21.067], ["Cu", 3.583, 3.181, 21.299], ["Cu", 1.183, 3.175, 21.301], ["Al", 4.781, 0.943, 21.552], ["Al", 2.388, 7.248, 21.658], ["Al", 2.387, 4.826, 22.856], ["Al", 2.382, 1.637, 22.941], ["Cu", 3.583, 8.889, 23.201], ["Cu", 5.985, 8.89, 23.202], ["Al", 4.785, 6.652, 23.477], ["Al", 4.788, 3.453, 23.545]], "upper_crystal": {"fills_the_heights_above_A": 24.15, "vectors_A": [[-4.7997, 0.0, 0.0], [2.3999, -9.4891, 0.0], [2.3999, -3.7956, 1.8978]], "atoms_A": [["Cu", 1.186, 1.298, 17.508], ["Cu", -1.214, 1.298, 17.508], ["Al", 2.386, 4.749, 19.666], ["Al", -0.014, -0.255, 19.146], ["Al", 2.386, 1.558, 19.75], ["Al", -0.014, 2.936, 19.061]]}}, "notes_on_the_results": {"doubts": ["Its disturbed atoms lie in separate layers, or spread over more than 9 Å, so it may include a fault beside the named boundary, and its values are those of the whole."]}, "run_times": ["r²SCAN relaxation between two leads, in our DFT code (114 atoms): 16 s on one H200.", "r²SCAN relaxation of a bicrystal and its third vector, in our DFT code, 4 runs (84 to 168 atoms): 10 to 17 s each on one H100.", "r²SCAN relaxation between two leads, in our DFT code, 2 runs (114 to 228 atoms): 14 to 17 s each on one H100.", "r²SCAN transmission in our DFT code, 2 runs (162 to 324 atoms): 82 to 319 s each on one H100.", "PBEsol transmission in our DFT code, 2 runs (162 to 324 atoms): 83 to 263 s each on one H100.", "LAK transmission in our DFT code, 2 runs (162 to 324 atoms): 117 to 410 s each on one H100.", "r²SCAN transmission in our DFT code (162 atoms): 2,274 s on 32 vCPUs (AMD EPYC 9755).", "PBEsol transmission in our DFT code (162 atoms): 1,810 s on 32 vCPUs (AMD EPYC 9755).", "LAK transmission in our DFT code (162 atoms): 3,148 s on 32 vCPUs (Intel Xeon 6975P-C)."]}